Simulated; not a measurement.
{"formula": "Ba2SrAs4", "space_group": "Fdd2", "property": "point defect", "of": {"defect": "Si on As's site", "site": ["As", "16b", 0.0819, 0, 0.0145]}, "method": {"name": "HSE06 supercell at one k-point, with the atoms held where r²SCAN+rVV10 left them after a search in PBEsol, and corrected for its size", "program": "VASP 6.6.1, with our DFT code for the band gap and the permittivities, and pydefect 0.10.1 for the correction"}, "notes": ["Only the nearest neighbours are listed, so longer bonds may be left out."], "caution": "Some of these results are doubtful; see the notes after them.", "structure": {"cell": {"a": 15.409, "b": 18.753, "c": 6.078}, "sites": [["Ba", "16b", -0.0008, 0.168, 0], ["Sr", "8a", 0, 0, 0.5172], ["As", "16b", 0.0819, 0, 0.0145], ["As", "16b", 0.0943, 0.3287, 0.9967]], "relaxed_in": "r²SCAN+rVV10", "starting_structure": "a calculated one, made by putting other elements into a structure from the Materials Project or the Crystallography Open Database and relaxing it with the learned potential PET-OMat"}, "values": {"host_band_gap_eV": 1.18, "stable_charges": [1, 0, -1], "transition_levels": [{"charges": "+1/0", "above_valence_band_eV": 0.28, "below_conduction_band_eV": 0.9}, {"charges": "0/-1", "above_valence_band_eV": 0.75, "below_conduction_band_eV": 0.43}]}, "ground_state": {"method": "r²SCAN+rVV10", "program": "our DFT code", "energy_above_hull_meV_per_atom": 7, "magnetic_order": "none"}, "notes_on_the_results": {"notes": ["Charges from +1 to −1 were calculated, in a supercell of 56 atoms whose images lie 12.2 Å apart. There, at one mean-value k-point, away from Γ, VASP relaxed ten defect structures with PBEsol, and then, with r²SCAN+rVV10, the best at each charge that the defect held. A relaxation stops, often at its first step in the second functional, once it is predicted to gain under 4 meV more in the first or 8 meV in the second, and that gain is counted. One that runs out of steps may have up to 50 meV left. The size correction (after Kumagai and Oba) uses a static permittivity of 13.5 to 18.7 by axis. Of two sites it is on the one that is lowest at a charge of −1, by 0.82 eV in PBEsol. Its other charges were started only there, and on another site its levels may differ.", "VASP then ran HSE06 on four of the defect's structures and on the perfect cell, with the atoms held. Those are the states that were stable in r²SCAN or might become so, and the hybrid hasn't tested any other charge. The valence-band top is the perfect cell's highest level, moved by r²SCAN's step from its k-point to the true top, and the gap of 1.2 eV is HSE06's by our DFT code.", "As the Fermi level rises through the gap, the defect's charge goes from +1 to 0, then −1. (+1/0) lies 0.28 eV above the valence-band top and 0.90 eV below the conduction-band bottom. (0/−1) lies 0.75 eV above the valence-band top and 0.43 eV below the conduction-band bottom.", "Counting from the valence-band top, the study from r²SCAN+rVV10's energies, in the same gap, has (+1/0) at 0.29 eV; (0/−1) at 0.75 eV.", "At a charge of −1, it has 2 As at 2.41 to 2.44 Å, where As had 2 As at 2.47 to 2.52 Å. At a charge of 0, with one unpaired electron and 55% of the atoms' spin on one Si and one As, it has 2 As at 2.36 to 2.42 Å, where As had 2 As at 2.47 to 2.52 Å. At a charge of +1, it has 2 As at 2.29 to 2.35 Å, where As had 2 As at 2.47 to 2.52 Å, and lies 0.3 Å off the site.", "The remaining notes are on the crystal's structure and ground state.", "At its size, the gap in r²SCAN+rVV10 is typically 20 to 40% too narrow, by our tests, and can be under half the real one."], "on_the_method": {"known_error": "Only two deep acceptors' levels were checked, which were 0.06 and 0.13 eV deeper than measured."}}, "run_times": {"this_property": ["Our DFT code, r²SCAN single point, 2 runs (14 atoms): 17 s (24 k-points) and 42 s (96 k-points) on 4 vCPUs (AMD EPYC).", "Our DFT code, r²SCAN single point with band energies (14 atoms, 48 k-points, bands at 88 k-points): 30 s on 16 vCPUs (AMD EPYC).", "Our DFT code, r²SCAN single point with band energies (14 atoms, 48 k-points, bands at 4 k-points): 28 s on 4 vCPUs (AMD EPYC).", "Our DFT code, HSE06 single point with band energies (14 atoms, 45 k-points, bands at 2 k-points): 4.7 min on 16 vCPUs (AMD EPYC).", "Our DFT code, r²SCAN single point with band energies (14 atoms, 75 k-points, bands at 4 k-points): 45 s on 4 vCPUs (Intel Xeon).", "Our DFT code, r²SCAN DFPT Γ-point phonons, permittivity and Born charges with their ground state (14 atoms, 48 k-points, further k-points of its own for the field's response): 2.4 min on 16 vCPUs (AMD EPYC).", "pydefect, finite-size charge corrections, 27 runs: 2 to 3 s each on 4 vCPUs, summing to 64 s.", "Its runs, timed or not, include those on the perfect crystal, and the semilocal search for the defect's structures."]}}